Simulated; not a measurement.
{"formula": "Fe5Sn(PO4)6", "space_group": "R3", "property": "band gap and magnetic moments under pressure", "method": {"name": "r²SCAN+U (U = 2.5 eV on Fe), from cells of slightly less and more volume with the shape and atoms relaxed, at 0 K", "program": "dft", "known_error": "In our tests of r²SCAN on nine mostly stiff crystals without moments, the gap's dE/d ln V was on average 1.0 eV from the measured one and its dE/dP 7 meV per GPa, though a soft crystal's error per GPa can be many times that, and those tests say nothing of a magnet's slopes."}, "notes": ["The slopes leave out spin–orbit coupling, which can change them.", "The remaining notes are on the crystal's structure and ground state.", "In our tests on oxides, the gap in r²SCAN with a U missed measured ones by 0.5 eV on average, and was about as often too wide as too narrow.", "r²SCAN+U can choose the wrong magnetic order, or give one to a crystal that really has none."], "structure": {"cell": {"a": 8.611, "c": 20.497}, "sites": [["Fe", "3a", 0, 0, 0], ["Fe", "3a", 0, 0, 0.1395], ["Fe", "3a", 0, 0, 0.3479], ["Fe", "3a", 0, 0, 0.4948], ["Fe", "3a", 0, 0, 0.6421], ["Sn", "3a", 0, 0, 0.8535], ["P", "9b", 0.0055, 0.7081, 0.2438], ["P", "9b", 0.0365, 0.366, 0.4128], ["O", "9b", 0.0026, 0.2053, 0.809], ["O", "9b", 0.0104, 0.8273, 0.9212], ["O", "9b", 0.0157, 0.1768, 0.4225], ["O", "9b", 0.0152, 0.8106, 0.3051], ["O", "9b", 0.1391, 0.6746, 0.8494], ["O", "9b", 0.1453, 0.4647, 0.3534], ["O", "9b", 0.1608, 0.4843, 0.7377], ["O", "9b", 0.172, 0.6836, 0.2342]], "relaxed_in": "r²SCAN+U (U = 2.5 eV on Fe)", "starting_structure": "a calculated one from the Materials Project"}, "values": {"gap_slope_with_pressure_meV_per_GPa": -12.4, "gap_slope_with_log_volume_eV": 1.8, "least_direct_gap_slope_with_log_volume_eV": 1.77, "log_moment_slope_with_log_volume": 0.03, "hydrostatic_bulk_modulus_GPa": 146}, "ground_state": {"method": "r²SCAN+U", "program": "dft", "energy_above_hull_meV_per_atom": 30, "band_gap_eV": 0.79, "band_gap_with_spin_orbit_eV": 0.74, "magnetic_order": "ferrimagnetic"}, "notes_on_the_results": {"notes": ["With 2% less and more volume (steps of 0.02 in ln V), and the shape and atoms relaxed, in the same magnetic order, the pressure changes by +3.06 and −2.77 GPa, which is a bulk modulus of 146 GPa. Each 1% of volume changes a by 0.27% and c by 0.47%.", "The r²SCAN+U gap changes by −32 meV when squeezed and by +40 meV when stretched, so dE/d ln V is 1.80 eV and dE/dP is −12.4 meV per GPa.", "The least direct gap changes by −33 meV when squeezed and by +38 meV when stretched, so its dE/d ln V is 1.77 eV and its dE/dP is −12.2 meV per GPa.", "The integral of the spin density's size, which is 0.65 μB per atom, changes by −0.05% when squeezed and by +0.05% when stretched, so d ln m/d ln V is 0.03. The net moment doesn't change."]}, "run_times": {"this_property": ["r²SCAN+U relaxation in a fixed cell, 11 runs (36 atoms, 108 k-points, spin-polarised): from 8.8 min (6 steps) to 53 min (18 steps) on 16 vCPUs (AMD EPYC), summing to 3.5 h.", "r²SCAN+U single point with band energies, 3 runs (36 atoms, 108 k-points, spin-polarised): from 2.6 min (bands at 50 k-points) to 4.0 min (bands at 51 k-points) on 16 vCPUs (AMD EPYC), summing to 9.2 min.", "Together these used 58 vCPU-hours."]}}